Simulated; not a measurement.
{"formula": "Cs2RhCl4F2", "space_group": "C2/m", "property": "magnetic ground state among collinear orders", "method": {"name": "r²SCAN+rVV10", "program": "dft", "known_error": "On insulators without a U in our tests, it told rightly whether a magnet has a net moment or is an antiferromagnet in 124 of 135, missed measured ordered moments by 0.4 μB on average, and gave an order to 9 of 22 that really have none. Its competing phases and elements may have used any of our builds. Put on one zero, their energies agreed within 0.13 meV per atom in nine of ten, but about one magnetic run in fifty ended in another state."}, "notes": ["The moments are spins alone, and a site's is that within a sphere whose radius is about 0.4 of its atom's shortest bond. That holds only a third to three quarters of a 4d or 5d ion's spin.", "Without a U, the gap in r²SCAN+rVV10 of a compound with moments on an open d shell can be several times too narrow."], "caution": "Some of these results are doubtful; see the notes after them.", "structure": {"cell": {"a": 12.283, "b": 6.85, "c": 6.898, "beta": 124.08}, "sites": [["Cs", "4i", 0.2495, 0, 0.7224], ["Rh", "2a", 0, 0, 0], ["Cl", "8j", 0.0147, 0.2395, 0.7772], ["F", "4i", 0.188, 0, 0.2158]], "relaxed_in": "r²SCAN+rVV10", "starting_structure": "a calculated one, made by putting other elements into a structure from the Materials Project or the Crystallography Open Database and relaxing it with the learned potential PET-OMat"}, "values": {"magnetic_order": "ferromagnetic", "kind_of_order_is_decided_in_this_method": false, "net_moment_μB_per_formula_unit": 1.0, "magnetisation_T": 0.048, "site_moments_μB": {"Rh": 0.56, "F": 0.07}, "list_of_orders_from_another_structure_or_filling": [{"order": "spins opposed in half of the Rh–Rh pairs at 6.82 Å and half at 7.03 Å", "energy_meV_per_magnetic_atom": -75}, {"order": "spins opposed in 3/4 of the Rh–Rh pairs at 6.82 Å and half at 7.03 Å", "energy_meV_per_magnetic_atom": -75}, {"order": "spins opposed in all of the Rh–Rh pairs at 6.82 Å and half at 7.03 Å", "energy_meV_per_magnetic_atom": -65}, {"order": "parallel spins", "energy_meV_per_magnetic_atom": 0}]}, "ground_state": {"method": "r²SCAN+rVV10", "program": "dft", "energy_above_hull_meV_per_atom": 32}, "notes_on_the_results": {"notes": ["By their coarse meshes of k-points, the list's energies can be several meV off.", "The crystal's relaxation began in space group I4/mmm with 9 atoms in the primitive cell, and didn't keep that symmetry.", "The magnetic order is undecided, since the lowest states are too close to rank with confidence. One of them has opposed spins and no net moment, and the values are for another.", "This is the lowest state found from eight collinear starts. The list's distances and energies, per Rh, are from rougher runs with fewer k-points, on the structure to which parallel spins first relaxed. With the two compared states relaxed and with the full k-points, the best other state lies 0.3 meV per Rh higher. The gap depends on the order: in r²SCAN+rVV10 and on the same k-points, another state, with opposed spins and no net moment, has a gap that is 0.09 eV wider. The list leaves out further states, from +13.5 up. In the list, the state at 0 is a metal.", "Parallel spins gain 83 meV per Rh on leaving the crystal's symmetry, under which the electrons share a degenerate level's orbitals equally. That comes from filling some of those orbitals rather than others, together with the distortion, and mostly from the filling if the atoms hardly move.", "The list is from before parallel spins gained 83 meV per Rh, so its differences hold much of that gain, and aren't couplings of the spins.", "The ground state leaves out spin–orbit coupling, which is strong on Rh, and can change or remove the moments, and with them the order and any gap."]}}